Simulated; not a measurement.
{"formula": "GdCuOSe", "space_group": "P4/nmm", "property": "electric field gradients and quadrupole couplings", "method": {"name": "r²SCAN", "program": "dft", "known_error": "In our tests on 74 crystals, none a known magnet or with a U, 83 quadrupole couplings lay typically 10% from the measured ones, but small ones can be far off, and in four salts with nearly degenerate d orbitals Fe's Mössbauer splittings were mostly 1.6 to 3 times too large."}, "notes": ["The gradients are for atoms at rest. Vzz is the tensor's principal value of largest size. A coupling is the size of eQVzz/h, for the isotope's tabulated quadrupole moment Q (Stone, IAEA, INDC(NDS)-0833, 2021).", "Spin–orbit coupling is left out, which can move the gradients at and beside Gd. In our tests it moved some heavy elements' by next to nothing, and Bi's in Bi₂Se₃ by over half.", "The gradient at Gd is less sure than the known error says: in our tests on three metals, Gd's was 0.4 to 1.6 times the measured one.", "The gradients are those of the magnetic state, whose order, uneven filling of the orbitals or slight distortion can give a site a gradient or an asymmetry that the structure's symmetry forbids. Where it makes a site's atoms differ, the largest is given. An NQR line leaves out the hyperfine field of that order, which would split it.", "The remaining notes are on the crystal's structure and ground state.", "The gap in r²SCAN is typically 20 to 30% too narrow, by our tests.", "r²SCAN can choose the wrong magnetic order, or give one to a crystal that really has none."], "values": {"sites": {"Gd": {"Vzz_1e21_V_per_m2": 13.6, "asymmetry": 0.0, "isotope": "155Gd", "quadrupole_coupling_size_MHz": 417, "highest_NQR_line_MHz": 209}, "Cu": {"Vzz_1e21_V_per_m2": -0.44, "asymmetry": 0.0, "Vzz_axis": "along c", "isotope": "63Cu", "quadrupole_coupling_size_MHz": 2.34, "highest_NQR_line_MHz": 1.17}, "O": {"Vzz_1e21_V_per_m2": 0.79, "asymmetry": 0.0, "isotope": "17O", "quadrupole_coupling_size_MHz": 0.49, "highest_NQR_line_MHz": 0.147}, "Se": {"Vzz_1e21_V_per_m2": 1.76, "asymmetry": 0.0}}}, "structure": {"origin_choice": 2, "cell": {"a": 3.909, "c": 8.742}, "sites": [["Gd", "2c", 0.25, 0.25, 0.3677], ["Cu", "2a", 0.75, 0.25, 0], ["O", "2b", 0.75, 0.25, 0.5], ["Se", "2c", 0.25, 0.25, 0.8215]], "relaxed_in": "r²SCAN", "starting_structure": "a calculated one from the Materials Project"}, "ground_state": {"method": "r²SCAN", "program": "dft", "energy_above_hull_meV_per_atom": 0, "magnetic_order": "antiferromagnetic"}, "notes_on_the_results": {"notes": ["By Löwdin's projections, Cu's d orbitals hold 9.85 electrons, and dxy + dx²−y² − (dxz + dyz)/2 − dz² is 0.00, with z along the axis of Vzz. These counts move charge from anions to cations, so they compare only between sites with like neighbours, and to about 0.03 electron. A positive imbalance makes Vzz more positive, but uneven p orbitals, which aren't counted, often outweigh it."]}, "run_times": {"this_property": ["r²SCAN single point with electric field gradients (8 atoms, 294 k-points, spin-polarised): 51 s on 4 vCPUs (AMD EPYC).", "r²SCAN single point (8 atoms, 294 k-points, spin-polarised): 45 s on 4 vCPUs (AMD EPYC).", "Together these used 6.4 vCPU-minutes."]}}